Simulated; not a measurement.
{"formula": "Pt3CuB", "space_group": "R-3m", "property": "plasma frequency and Fermi velocity", "method": {"name": "r²SCAN", "program": "The DFT code and BoltzTraP2 26.3.1", "known_error": "In our tests on 28 metals, its plasma frequencies missed the measured ones by 13% in the median and were mostly too high, most of all in the magnets Fe and FeSn, at 1.7 and 2.6 times the measured."}, "notes": ["BoltzTraP2 interpolated the bands from 489 irreducible k-points. The sums over the Fermi surface are at 300 K, without spin–orbit coupling. The plasma frequency is Drude's, unscreened. All electrons are taken to have one mean free path λ, which isn't calculated. Correlations that make electrons heavier are left out."], "caution": "The crystal's structure or ground state is in some doubt; see the notes after the results.", "values": {"plasma_frequency_eV": 5.26, "rms_fermi_velocity_1e5_m_per_s": 5.4, "resistivity_times_mean_free_path_1e-16_ohm_m2": 11.0, "lowest_plasma_frequency_eV": 5.18, "highest_plasma_frequency_eV": 5.29, "resistivity_times_mean_free_path_along_best_axis_1e-16_ohm_m2": 10.7, "resistivity_times_mean_free_path_along_worst_axis_1e-16_ohm_m2": 11.6}, "structure": {"cell": {"a": 5.51, "c": 15.778}, "sites": [["Pt", "18h", 0.1664, 0.8336, 0.4242], ["Cu", "6c", 0, 0, 0.0991], ["B", "6c", 0, 0, 0.3331]], "relaxed_in": "r²SCAN", "starting_structure": "a calculated one from the Alexandria database"}, "ground_state": {"method": "r²SCAN", "program": "dft", "energy_above_hull_meV_per_atom": 14, "magnetic_order": "none"}, "notes_on_the_results": {"notes": ["The plasma frequency is 5.29 eV in the ab plane and 5.18 along c, with a root mean square of 5.26. On their own k-mesh, these sums have 0.50 states per eV and atom at the Fermi level.", "The resistivity times λ is 10.7 × 10⁻¹⁶ Ω m² in the ab plane and 11.6 along c, with a harmonic mean of 11.0.", "The remaining notes are on the crystal's structure and ground state.", "Another structure of this formula, one from OQMD in space group C2/m, lies 12 meV per atom below the crystal."]}, "run_times": {"this_property": ["r²SCAN single point with band energies (10 atoms, 7×7×7 k-mesh, bands at 72 k-points): 17 s on 4 vCPUs (AMD EPYC).", "r²SCAN single point with band energies, 4 runs (10 atoms, 7×7×7 k-mesh): from 9 s (bands at 320 k-points) to 23 s (bands at 189 k-points) on 16 vCPUs, summing to 63 s.", "BoltzTraP2, band interpolation and Boltzmann transport, 3 runs (10 atoms, 5 bands): from 11 s (72 irreducible k-points) to 16 s (489 irreducible k-points) on 4 vCPUs (AMD EPYC), summing to 39 s.", "Together these used 21 vCPU-minutes."]}}